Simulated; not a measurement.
{"material": "amorphous SiO₂/largely crystalline HfO₂ with an oxide layer of 50% Be and 50% Nb", "family": "dipole layers between amorphous silica and largely crystalline hafnia", "design": {"dopant": "Nb", "codopant": "Be", "share": 50}, "added_cations_1e14_per_cm2": {"Be": 3.63, "Nb": 3.63}, "method": "Learned potentials made this structure. NEP89 quenched the two films, and PET-MAD relaxed them, and then, with every mass set to 25 u, melted the middle of the stack at 5000 K, held it at 3200 K for 4.5 ps, cooled it to 1400 K in 9 ps and then to 100 K, and relaxed it. r²SCAN at 500 eV (PAW, Γ point, dipole correction) then relaxed it for up to 12 steps, towards 0.12 eV/Å. Atoms tagged 0 stayed where the potentials put them, and those tagged 2 moved as one body. The undoped stacks' and crystalline oxides' values were calculated beforehand in the DFT code, with the same PAW files. A threshold shift is the vacuum step of a blank, which is the same stack with a layer of HfO₂, less this stack's.", "check_against_measurements": "This method missed its check: for six elements, differences between mean shifts were 0.32 V off, where 0.25 was allowed and predicting no change gives 0.44. That supports a large change's direction, and not its size. The other quantities are unchecked. No measured shift was compared for Be. No measured shift was compared for Nb.", "limits": "There is no silicon channel, gate metal or fixed charge, and the layer was put at the interface by hand. The potentials have no explicit long-range electrostatics. PET-MAD's energies favour large dipoles more than r²SCAN's do, so it probably exaggerates differences between layers. The slab's free faces can set its gap. The melt's height is fixed by an assumed volume for each oxide, which the added thickness mostly repeats.", "note": "This is one small glass. Its step scatters from glass to glass by 0.6 to 1.2 V, depending on the layer, so only the mean of many is a prediction. A state's shares are as the DFT code divides it among the atoms, and another division would give other shares.", "zero_of_the_shifts": "The blank only adds HfO₂ to HfO₂, which should shift nothing, yet its vacuum step lies 0.26 ± 0.05 V from that of the stack with no layer, for an unknown cause. So the zero of these shifts is unsure by about that much, and those from the blank were mostly more negative than the measured ones. This layer's mean shift is negative from the blank and positive from the stack with no layer, so the calculation doesn't show which way it moves a threshold.", "threshold_shift_of_all_cells_V": {"mean": -0.103, "standard_error": 0.074, "cells": 126, "mean_from_the_stack_with_no_layer": 0.166}, "r2SCAN": {"vacuum_step_hafnia_less_silica_eV": -1.98, "slab_gap_eV": 3.052, "highest_filled_state_shares": {"O": 0.95, "Si": 0.03, "Hf": 0.01, "Be": 0.01, "Nb": 0.0}, "lowest_empty_state_shares": {"O": 0.33, "Si": 0.0, "Hf": 0.05, "Be": 0.01, "Nb": 0.61}, "threshold_shift_V": 0.926, "largest_force_left_eV_per_angstrom": 0.071, "dopants": {"Be": {"effective_coordination_number": 3.36, "oxygen_bond_angstrom": 1.597, "share_of_its_oxygens_on_Si": 0.25, "share_of_its_oxygens_on_Hf": 0.67}, "Nb": {"effective_coordination_number": 5.07, "oxygen_bond_angstrom": 1.96, "share_of_its_oxygens_on_Si": 0.21, "share_of_its_oxygens_on_Hf": 0.63}}, "Si_O_Si_bridges": 43, "oxygens_on_one_Si": 10, "O_O_bonds": 0}, "structure_from_the_learned_potentials": {"cell_angstrom": [10.5, 10.5, 29.0], "elements": "O Si O O O Si Si Si Si O O Si O O Si O O Si O O O Si O O O O O Si Si Si O O O O O Si O Si O Si O O O Si Si O O O Si Si O O Si O Si O O O O O O Si O O Si O O O O O O Si Hf O O Hf O Hf O Hf O O Hf O Hf O O O O O Hf Hf Hf O O Hf O O O Hf O Hf O Hf O O O O Hf Hf Hf Hf O Hf O O O Hf O O O O O Hf O Hf O O O O Hf O O O O Hf O O O O O Hf O O Be O Be Be O O Nb O O O O Nb O O Nb O O O O Be O Nb", "tags": "0001011010000111101011011110001101000101110000011001111010000110010101112222112111222211111122212211222211112211122221122121221111122111212222111111111111111111111111", "positions_angstrom": [[9.705, 2.914, 5.462], [5.353, 4.503, 6.872], [2.316, 9.972, 5.986], [6.667, 3.602, 10.907], [0.91, 6.389, 7.802], [8.704, 7.604, 12.38], [2.329, 8.547, 11.069], [0.956, 6.766, 6.203], [9.47, 2.199, 13.887], [6.154, 0.969, 8.068], [7.594, 1.298, 5.9], [10.492, 2.656, 8.612], [0.578, 3.699, 7.516], [6.275, 8.487, 9.678], [4.004, 2.537, 11.057], [1.656, 7.412, 10.145], [2.126, 9.986, 10.344], [9.18, 1.547, 6.238], [5.043, 10.42, 10.467], [6.654, 5.392, 6.493], [4.653, 0.174, 16.01], [0.76, 7.932, 13.664], [1.204, 1.643, 8.99], [0.062, 8.719, 14.928], [10.148, 7.068, 12.85], [4.896, 1.971, 12.276], [7.557, 6.814, 13.222], [7.882, 5.614, 7.499], [3.874, 9.891, 6.523], [2.011, 6.292, 8.988], [2.251, 5.22, 12.659], [6.344, 6.09, 10.212], [5.508, 2.968, 6.356], [10.095, 1.697, 12.488], [10.183, 0.298, 5.889], [0.75, 9.684, 6.452], [4.953, 0.424, 5.82], [7.32, 7.264, 9.681], [9.308, 1.839, 7.837], [2.598, 4.423, 11.333], [10.079, 0.131, 10.304], [4.244, 4.227, 11.134], [0.666, 5.363, 5.38], [6.073, 1.426, 6.502], [3.725, 6.947, 6.685], [9.153, 5.271, 6.654], [5.13, 4.514, 8.494], [2.013, 4.936, 9.876], [9.406, 1.412, 11.044], [10.303, 4.247, 6.195], [4.221, 5.457, 6.228], [9.698, 2.745, 10.096], [0.951, 0.099, 9.418], [6.235, 9.144, 12.227], [6.331, 4.562, 9.663], [3.804, 10.355, 8.087], [7.868, 0.866, 11.482], [2.442, 7.147, 5.749], [4.506, 8.368, 6.448], [0.769, 9.697, 8.085], [0.193, 8.203, 5.986], [5.328, 8.931, 10.918], [3.929, 8.197, 11.223], [7.91, 7.113, 8.149], [4.909, 0.551, 9.037], [8.039, 2.869, 13.603], [7.689, 4.542, 8.72], [4.272, 1.985, 9.568], [3.37, 6.848, 8.282], [1.657, 8.684, 12.544], [8.502, 7.449, 10.776], [7.437, 10.19, 12.551], [0.945, 6.591, 23.182], [0.937, 2.589, 21.614], [0.945, 5.114, 21.798], [4.443, 1.337, 23.194], [9.661, 4.012, 19.924], [2.706, 0.395, 16.95], [2.695, 5.441, 23.614], [0.89, 3.007, 19.355], [2.768, 3.47, 20.069], [7.649, 5.836, 16.324], [6.193, 4.0, 22.088], [6.195, 0.189, 23.62], [0.942, 1.334, 23.193], [7.941, 10.368, 21.799], [6.492, 1.314, 19.286], [7.752, 8.4, 15.274], [2.636, 9.175, 19.896], [0.239, 5.642, 16.285], [6.257, 4.95, 18.161], [4.53, 2.476, 19.527], [7.944, 6.59, 23.184], [4.44, 7.838, 21.606], [0.943, 10.369, 21.792], [6.271, 3.305, 12.858], [2.692, 2.631, 23.568], [7.938, 2.59, 21.608], [9.858, 1.39, 19.508], [0.796, 10.226, 19.445], [6.196, 7.88, 23.562], [7.942, 1.339, 23.192], [4.444, 10.365, 21.805], [2.693, 3.999, 22.092], [7.616, 6.248, 18.928], [2.712, 9.08, 16.03], [4.152, 0.8, 18.44], [4.785, 8.711, 17.591], [6.193, 9.252, 22.09], [9.692, 9.255, 22.078], [5.945, 10.397, 17.91], [0.993, 7.812, 16.52], [7.81, 3.697, 17.913], [4.444, 6.585, 23.189], [2.687, 7.883, 23.559], [9.686, 2.635, 23.57], [7.939, 7.84, 21.599], [9.216, 5.372, 17.552], [4.539, 3.664, 17.957], [9.694, 5.445, 23.612], [4.442, 5.114, 21.799], [1.974, 4.219, 17.896], [9.694, 7.886, 23.549], [4.265, 8.012, 19.371], [4.44, 2.586, 21.609], [2.692, 9.251, 22.084], [0.908, 9.642, 17.584], [2.666, 4.787, 15.47], [9.661, 9.189, 19.994], [4.602, 6.102, 18.844], [8.197, 8.154, 19.142], [9.694, 0.191, 23.61], [6.194, 5.439, 23.612], [6.951, 0.895, 16.397], [1.742, 6.983, 14.569], [8.146, 2.485, 19.511], [2.689, 0.188, 23.613], [5.177, 5.299, 16.331], [7.943, 5.118, 21.796], [0.946, 7.84, 21.595], [6.19, 2.631, 23.563], [9.691, 4.002, 22.093], [6.183, 3.801, 19.956], [10.29, 3.386, 17.45], [4.299, 8.898, 15.983], [1.972, 2.015, 16.049], [2.306, 5.639, 14.101], [5.34, 4.176, 15.201], [9.459, 0.943, 14.973], [10.463, 3.324, 14.534], [3.373, 5.29, 17.323], [7.86, 9.481, 17.647], [5.477, 2.709, 14.899], [6.13, 8.925, 19.75], [5.185, 7.813, 15.106], [1.02, 3.666, 16.035], [8.723, 9.208, 12.731], [5.861, 5.014, 13.969], [6.604, 6.698, 14.885], [9.77, 7.332, 17.939], [7.043, 0.249, 14.045], [2.542, 6.936, 17.641], [2.395, 2.778, 11.395], [5.676, 1.264, 15.384], [1.771, 1.321, 18.7], [8.184, 10.141, 15.592]]}, "structure_after_r2SCAN": {"cell_angstrom": [10.5, 10.5, 29.0], "elements": "O Si O O O Si Si Si Si O O Si O O Si O O Si O O O Si O O O O O Si Si Si O O O O O Si O Si O Si O O O Si Si O O O Si Si O O Si O Si O O O O O O Si O O Si O O O O O O Si Hf O O Hf O Hf O Hf O O Hf O Hf O O O O O Hf Hf Hf O O Hf O O O Hf O Hf O Hf O O O O Hf Hf Hf Hf O Hf O O O Hf O O O O O Hf O Hf O O O O Hf O O O O Hf O O O O O Hf O O Be O Be Be O O Nb O O O O Nb O O Nb O O O O Be O Nb", "tags": "0001011010000111101011011110001101000101110000011001111010000110010101112222112111222211111122212211222211112211122221122121221111122111212222111111111111111111111111", "positions_angstrom": [[9.705, 2.914, 5.462], [5.353, 4.503, 6.872], [2.316, 9.972, 5.986], [6.767, 3.528, 10.829], [0.91, 6.389, 7.802], [8.904, 7.564, 12.25], [2.401, 8.58, 11.027], [0.956, 6.766, 6.203], [9.893, 2.091, 13.754], [6.154, 0.969, 8.068], [7.594, 1.298, 5.9], [10.492, 2.656, 8.612], [0.578, 3.699, 7.516], [6.377, 8.476, 9.728], [4.131, 2.57, 11.062], [1.702, 7.415, 10.158], [2.171, 10.009, 10.299], [9.18, 1.547, 6.238], [5.123, 10.419, 10.456], [6.654, 5.392, 6.493], [5.202, 0.001, 15.768], [0.921, 7.948, 13.6], [1.204, 1.643, 8.99], [0.239, 8.677, 14.927], [10.329, 7.054, 12.803], [5.041, 1.985, 12.248], [7.756, 6.735, 13.023], [7.882, 5.614, 7.499], [3.874, 9.891, 6.523], [2.011, 6.292, 8.988], [2.484, 5.365, 12.528], [6.413, 6.074, 10.254], [5.508, 2.968, 6.356], [10.383, 1.52, 12.331], [10.183, 0.298, 5.889], [0.75, 9.684, 6.452], [4.953, 0.424, 5.82], [7.391, 7.231, 9.687], [9.308, 1.839, 7.837], [2.75, 4.471, 11.249], [10.055, 0.084, 10.203], [4.374, 4.252, 10.963], [0.666, 5.363, 5.38], [6.073, 1.426, 6.502], [3.725, 6.947, 6.685], [9.153, 5.271, 6.654], [5.13, 4.514, 8.494], [2.04, 4.921, 9.836], [9.5, 1.386, 10.986], [10.303, 4.247, 6.195], [4.221, 5.457, 6.228], [9.721, 2.757, 10.094], [0.971, 0.095, 9.392], [6.332, 9.171, 12.236], [6.322, 4.556, 9.667], [3.804, 10.355, 8.087], [7.952, 0.923, 11.51], [2.442, 7.147, 5.749], [4.506, 8.368, 6.448], [0.769, 9.697, 8.085], [0.193, 8.203, 5.986], [5.41, 8.941, 10.932], [3.995, 8.226, 11.213], [7.91, 7.113, 8.149], [4.909, 0.551, 9.037], [8.511, 2.86, 13.517], [7.689, 4.542, 8.72], [4.279, 1.97, 9.575], [3.37, 6.848, 8.282], [1.728, 8.788, 12.494], [8.679, 7.406, 10.664], [7.585, 10.155, 12.511], [1.527, 6.522, 22.884], [1.518, 2.52, 21.315], [1.526, 5.045, 21.5], [5.025, 1.268, 22.896], [10.223, 3.962, 19.604], [3.292, 0.355, 16.67], [3.276, 5.371, 23.316], [1.467, 2.939, 19.057], [3.348, 3.41, 19.778], [8.119, 5.745, 16.136], [6.774, 3.931, 21.79], [6.777, 0.119, 23.322], [1.523, 1.264, 22.895], [8.523, 10.298, 21.501], [7.061, 1.212, 19.072], [7.975, 8.288, 15.089], [3.207, 9.127, 19.614], [0.723, 5.525, 16.043], [6.823, 4.865, 17.864], [5.106, 2.407, 19.24], [8.525, 6.52, 22.886], [5.021, 7.768, 21.308], [1.525, 10.3, 21.494], [6.68, 3.057, 12.748], [3.273, 2.561, 23.27], [8.52, 2.521, 21.31], [10.436, 1.332, 19.249], [1.358, 10.19, 19.184], [6.777, 7.811, 23.263], [8.524, 1.269, 22.894], [5.026, 10.296, 21.507], [3.275, 3.929, 21.794], [8.161, 6.122, 18.705], [3.202, 9.002, 15.832], [4.739, 0.731, 18.165], [5.343, 8.591, 17.347], [6.774, 9.183, 21.791], [10.274, 9.185, 21.78], [6.515, 10.268, 17.717], [1.507, 7.755, 16.403], [8.364, 3.581, 17.623], [5.025, 6.516, 22.891], [3.268, 7.814, 23.261], [10.267, 2.565, 23.272], [8.52, 7.771, 21.301], [9.762, 5.235, 17.346], [5.054, 3.599, 17.678], [10.276, 5.376, 23.314], [5.024, 5.044, 21.5], [2.505, 4.177, 17.639], [10.275, 7.816, 23.251], [4.789, 7.904, 19.093], [5.021, 2.517, 21.311], [3.273, 9.182, 21.786], [1.414, 9.592, 17.351], [3.157, 4.853, 15.23], [10.239, 9.124, 19.72], [5.167, 6.009, 18.561], [8.778, 8.008, 18.948], [10.276, 0.121, 23.312], [6.775, 5.369, 23.314], [7.551, 0.734, 16.286], [2.02, 7.061, 14.428], [8.704, 2.387, 19.22], [3.27, 0.119, 23.315], [5.697, 5.176, 16.062], [8.524, 5.048, 21.498], [1.527, 7.77, 21.297], [6.772, 2.562, 23.265], [10.273, 3.933, 21.795], [6.755, 3.711, 19.657], [10.864, 3.237, 17.171], [4.789, 8.812, 15.757], [2.597, 2.004, 15.778], [2.674, 5.75, 13.951], [5.802, 3.975, 14.999], [9.874, 0.835, 14.808], [10.998, 3.179, 14.293], [3.911, 5.231, 17.088], [8.486, 9.308, 17.427], [5.992, 2.51, 14.79], [6.698, 8.83, 19.489], [5.482, 7.604, 14.898], [1.564, 3.598, 15.748], [8.881, 9.174, 12.606], [6.267, 4.801, 13.749], [6.921, 6.518, 14.712], [10.361, 7.171, 17.801], [7.357, 0.222, 14.01], [3.061, 6.874, 17.499], [2.544, 2.847, 11.464], [6.331, 1.022, 15.124], [2.359, 1.264, 18.417], [8.733, 9.9, 15.448]]}, "run_times": ["melt and quench of 2 cells with the learned potential PET-MAD, 64 runs (166 atoms): 3,505 to 8,430 s each on 4 vCPUs (AMD EPYC).", "r²SCAN relaxation, 128 runs (166 atoms): 115 to 928 s each on 16 vCPUs (AMD EPYC, Intel Xeon).", "HSE06 single point, 4 runs (166 atoms): 408 to 660 s each on 16 vCPUs (AMD EPYC, Intel Xeon)."]}